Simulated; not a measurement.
{"formula": "Ba4Nb2TeO12", "space_group": "R3m", "property": "point defect", "of": {"defect": "La on Ba's site", "site": ["Ba", "3a", 0, 0, 0]}, "method": {"name": "r²SCAN supercell at one k-point, searched from several starting structures in PBEsol, relaxed in VASP, given its energies by single points in our DFT code, corrected for its size, and set against HSE06's band edges", "program": "VASP 6.6.1 for the supercells' structures, with our DFT code for their energies, our DFT code for the band edges and the permittivity, and pydefect 0.10.1 for the correction", "known_error": "Twenty donors' levels were 0.15 eV from measured ones on average, but the seven deeper than 0.1 eV were 0.4 off and the worst 1.4; formation energies were 0.5 eV off for Schottky and Frenkel pairs, nearly all in halides, and a like calculation of neutral oxygen vacancies was 0.8 eV off. All those tests but the oxygen vacancies' had VASP's energies for the supercells, and not our DFT code's. The cells weren't relaxed again in our DFT code, which would usually change the energies only slightly."}, "notes": ["Where La has a partly filled d or f shell, its levels are less sure, since r²SCAN misplaces such a shell.", "This La has its usual valence at a charge of +1, so at −1 the last electrons may be trapped on the host's atoms beside it. Only the nearest neighbours are listed, so longer bonds may be left out. In such a compound of Nb, HSE06's gap may be too wide as well as too narrow, and the levels' depths err with it. The edges' error also passes into the formation energies of charged states, and of those with a shallow or localised carrier.", "The remaining notes are on the crystal's structure and ground state.", "In a wide-gap oxide of Ti, V, Nb, Ta, Mo or W, the gap in r²SCAN is typically 0 to 15% below the measured edge of absorption, by our tests."], "caution": "Some of these results are doubtful; see the notes after them.", "structure": {"cell": {"a": 5.793, "c": 28.393}, "sites": [["Ba", "3a", 0, 0, 0], ["Ba", "3a", 0, 0, 0.1478], ["Ba", "3a", 0, 0, 0.4228], ["Ba", "3a", 0, 0, 0.576], ["Nb", "3a", 0, 0, 0.2854], ["Nb", "3a", 0, 0, 0.8642], ["Te", "3a", 0, 0, 0.7063], ["O", "9b", 0.161, 0.839, 0.7402], ["O", "9b", 0.1695, 0.8305, 0.5023], ["O", "9b", 0.1711, 0.8289, 0.9172], ["O", "9b", 0.1721, 0.8279, 0.3299]], "relaxed_in": "r²SCAN", "starting_structure": "a guess, made by putting other elements into another crystal's structure, and relaxing or resizing it with learned potentials"}, "values": {"host_band_gap_eV": 4.43, "stable_charges": [1], "further_charges_may_be_stable": true, "transition_levels": [], "formation_energy_with_fermi_level_at_valence_band_top_eV": {"+1": -2.1}, "formation_energy_with_fermi_level_in_mid_gap_eV": 0.11, "growth_for_these_energies": {"favours_the_defect": "most", "chemical_potentials_from_elements_at_0_K_eV": {"La": -7.91, "Ba": -5.39}, "in_equilibrium_with": ["solid Ba₅Nb₄O₁₅ from the Materials Project", "solid Ba₃Te₂O₉ from the Materials Project", "solid BaTeO₃ from the Materials Project", "solid BaLa₂TeO₇ (structure by analogy)", "solid Ba₂Nb₂TeO₁₀ from the Materials Project"]}}, "ground_state": {"method": "r²SCAN", "program": "our DFT code", "energy_above_hull_meV_per_atom": 1, "magnetic_order": "none"}, "notes_on_the_results": {"notes": ["Charges from +1 to −1 were calculated, in a supercell of 57 atoms whose images lie 10.0 Å apart. There, at one mean-value k-point, away from Γ, VASP relaxed 13 defect structures with PBEsol, and then, with r²SCAN, the best at each charge that the defect held. A relaxation stops, often at its first step in the second functional, once it is predicted to gain under 4 meV more in the first or 8 meV in the second, and that gain is counted. One that runs out of steps may have up to 50 meV left. The size correction (after Kumagai and Oba) uses a static permittivity of 17 to 35 by axis. Of three sites it is on the one that is lowest at a charge of +1, by 0.19 and 0.77 eV in PBEsol. Its other charges were started only there, and on another site its levels may differ. Of the four sites that Ba has, only three were calculated.", "Aligned by the mean electrostatic potential, HSE06's valence-band top lies 0.80 eV below r²SCAN's, and its conduction-band bottom 0.33 eV above r²SCAN's, whose gap is 3.31 eV with the supercell's settings. These values leave out spin–orbit coupling, which narrows the ground state's gap by 0.02 eV. Unless it is said below, a deep level stays put while those edges move, so its depth changes by that edge's shift.", "The formation energies and levels are from single points in our DFT code with r²SCAN, at the same k-point, on the structures that VASP relaxed: the perfect cell's and the defect's at charges of +1, 0 and −1. The elements' energies are our DFT code's too, as the chemical potentials are. The structures, the spins and the orbitals that decide which states count are VASP's. So are r²SCAN's own gap and band edges above.", "At a charge of +1, it has 12 O at 2.49 to 2.93 Å, where Ba had 12 O at 2.71 to 2.91 Å. At a charge of −1, it has 11 O at 2.46 to 3.09 Å, where Ba had 12 O at 2.71 to 2.91 Å (of which 1 O is now 3.26 Å away).", "These energies put the crystal 1 meV per atom above its competing phases of other formulas, which is within the functional's error, so it is taken as level with them, which narrows the chemical potentials' range or fixes them.", "At a charge of −1, but for the move of the conduction-band bottom to HSE06's, electrons are bound hardly more deeply than in the perfect crystal, if at all, and may lie on the host. So that charge isn't counted. Whether a charge more negative than +1 is stable isn't known, since that turns on an energy that this method can't give.", "These numbers aren't settled, and are only for information. With the Fermi level at the valence-band top, the formation energy came out at 1.22 eV at a charge of 0 and 3.45 eV at −1. Counted from the valence-band top, the runs put the level (+1/−1) at 2.78 eV.", "O₂ is taken as no richer than at 1000 K and 1 bar, and all else is at 0 K. With the Fermi level less than 2.10 eV above the valence-band top its energy is below zero, so it would form until it had pushed the Fermi level back."]}, "run_times": {"this_property": ["Our DFT code, r²SCAN single point (19 atoms, 32 k-points): 12 s on 4 vCPUs (AMD EPYC).", "Our DFT code, HSE06 single point with band energies (19 atoms, 25 k-points, bands at 3 k-points): 44 s on 16 vCPUs (AMD EPYC).", "Our DFT code, r²SCAN single point with band energies (19 atoms, 64 k-points, bands at 4 k-points): 14 s on 4 vCPUs (AMD EPYC).", "Our DFT code, r²SCAN DFPT Γ-point phonons, permittivity and Born charges with their ground state (19 atoms, 32 k-points, further k-points of its own for the field's response): 43 s on 16 vCPUs (AMD EPYC).", "pydefect, finite-size charge corrections, 12 runs: 2 s each on 4 vCPUs, summing to 24 s.", "Our DFT code, r²SCAN single point, 4 runs (57 atoms, 1 k-point): from 25 s to 62 s (spin-polarised) on 4 vCPUs (Intel Xeon), summing to 2.8 min.", "Its runs, timed or not, include those on the perfect crystal, and any on an element, but not those behind its hull of competing phases."]}}